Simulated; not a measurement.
{"formula": "C8H7NO6", "space_group": "P2_1/m", "property": "effective masses", "method": {"name": "r²SCAN+rVV10 without spin–orbit coupling or phonons, as the bare bands' conductivity masses, averaged over each edge's carriers at 300 K", "program": "The DFT code and BoltzTraP2 26.3.1"}, "notes": ["A carrier's mass is the harmonic mean over directions.", "The distance to the next band is the least at one k-point, among the states within 0.1 eV of the edge.", "A density-of-states mass gives the effective density of states at 300 K, and can lie under the conductivity mass where a band isn't parabolic.", "Values are capped at 50 mₑ. A heavier mass is only rough, and the interpolation's noise can make it far too light.", "Coordinates of k are in the reciprocal axes of the conventional cell.", "The remaining notes are on the crystal's structure and ground state.", "In a crystal of molecules, the gap in r²SCAN+rVV10 was typically 35 to 45% narrower than by G₀W₀ in our tests."], "caution": "Some of these results are doubtful; see the notes after them.", "structure": {"cell": {"a": 8.412, "b": 5.686, "c": 8.686, "beta": 101.04}, "sites": [["C", "2e", 0.0133, 0.25, 0.2296], ["C", "2e", 0.2417, 0.25, 0.8328], ["C", "2e", 0.4067, 0.25, 0.7939], ["C", "2e", 0.4288, 0.25, 0.6387], ["C", "2e", 0.5411, 0.25, 0.9134], ["C", "2e", 0.5846, 0.25, 0.6081], ["C", "2e", 0.7153, 0.25, 0.7321], ["C", "2e", 0.8646, 0.25, 0.3099], ["H", "2e", 0.0189, 0.25, 0.4994], ["H", "2e", 0.1307, 0.25, 0.0137], ["H", "2e", 0.3242, 0.25, 0.5435], ["H", "2e", 0.535, 0.25, 0.0362], ["H", "2e", 0.6067, 0.25, 0.4893], ["H", "2e", 0.7909, 0.25, 0.9712], ["H", "2e", 0.8402, 0.25, 0.7181], ["O", "2e", 0.1185, 0.25, 0.7312], ["O", "2e", 0.1478, 0.25, 0.3167], ["O", "2e", 0.2449, 0.25, 0.9836], ["O", "2e", 0.7253, 0.25, 0.2398], ["O", "2e", 0.9008, 0.25, 0.4643], ["O", "2e", 0.981, 0.25, 0.0805], ["N", "2e", 0.6897, 0.25, 0.8795]], "relaxed_in": "r²SCAN+rVV10", "starting_structure": "a measured one from the Crystallography Open Database"}, "values": {"electron_mass_mₑ": 2.2, "electron_masses_by_direction_mₑ": {"at 5° from the normal to the ab plane": 1.3, "along b": 2.1, "at 5° from a": 13}, "electron_density_of_states_mass_mₑ": 2.8, "effective_density_of_conduction_states_at_300_K_per_cm3": 1.2e+20, "conduction_bottom_at": "zone-boundary point k = (0.5, 0, −0.5)", "distance_to_the_next_conduction_band_eV": 0.09, "hole_mass_mₑ": 43, "hole_masses_by_direction_mₑ": {"along b": 33, "at 18° from [10−1]": 40, "at 19° from [101]": "over 50"}, "hole_density_of_states_mass_mₑ": 25, "effective_density_of_valence_states_at_300_K_per_cm3": 3.1e+21, "valence_top_at": "zone-boundary point k = (0.5, 0.5, 0)", "distance_to_the_next_valence_band_eV": 0.0}, "ground_state": {"method": "r²SCAN+rVV10", "program": "dft", "energy_above_hull_meV_per_atom": 172, "magnetic_order": "none"}, "notes_on_the_results": {"notes": ["Holes, whose edge lies at the zone-boundary point k = (0.5, 0.5, 0): 32.6 mₑ along b, 40.0 at 18° from [10−1] and 69 at 19° from [101], with a harmonic mean of 42.7. Their density-of-states mass, with all bands and valleys, is 24.8 mₑ. Two bands meet at the edge, to within 5 meV.", "The remaining notes are on the crystal's structure and ground state.", "Its volume ends 7% smaller than in the measured structure from which it began. The calculation leaves out thermal and zero-point expansion."], "on_the_method": {"known_error": "We have no test on crystals of molecules or on bands as narrow as its holes', whose masses depend strongly on the functional, and whose real carriers often hop as small polarons."}}, "run_times": {"this_property": ["r²SCAN+rVV10 single point with band energies, 6 runs (44 atoms, 24 k-points): from 6 s (bands at 1 k-point) to 35 s (bands at 320 k-points) on 16 vCPUs (AMD EPYC), summing to 1.9 min.", "BoltzTraP2, band interpolation and Boltzmann transport (44 atoms, 5 bands, 422 irreducible k-points): 4 s on 4 vCPUs (AMD EPYC).", "Together these used 31 vCPU-minutes."]}}